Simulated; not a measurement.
{"formula": "GaTe", "space_group": "P6_3/mmc", "property": "self-trapping of a carrier as a small polaron", "of": {"carrier": "electron"}, "method": {"name": "r²SCAN+rVV10 supercell at one k-point, searched from several distortions in PBEsol, with the carrier's self-interaction avoided by taking its energy from an orbital of the distorted, neutral cell and its forces from a run with a twentieth of it", "program": "VASP 6.6.1, with our DFT code for the permittivities", "known_error": "In 34 cases in oxides and halides, of which only three were free holes, it agreed with measurement on whether a carrier traps itself."}, "notes": ["A starting distortion around a single atom was calculated for Ga, and for no other element.", "The values leave out spin–orbit coupling.", "The remaining notes are on the crystal's structure and ground state.", "Without spin–orbit coupling, a narrow gap in r²SCAN+rVV10 of a compound of Sb, Te, Hg or Tl can be too wide as well as too narrow."], "values": {"trapping_energy_eV": 0.0}, "structure": {"cell": {"a": 4.068, "c": 16.986}, "sites": [["Ga", "4f", "1/3", "2/3", 0.1786], ["Te", "4f", "1/3", "2/3", 0.6044]], "relaxed_in": "r²SCAN+rVV10", "starting_structure": "a calculated one from the Materials Project"}, "ground_state": {"method": "r²SCAN+rVV10", "program": "our DFT code", "energy_above_hull_meV_per_atom": 0, "magnetic_order": "none"}, "notes_on_the_results": {"notes": ["The supercell has 56 atoms, and its images lie 10.8 Å apart. In that cell, at one mean-value k-point, away from Γ, VASP relaxed two starting distortions with PBEsol, in which none bound the electron, and then the likeliest of them with r²SCAN+rVV10. In r²SCAN+rVV10, at that k-point, the undistorted cell's lowest empty orbital is 57% on Ga and 43% on Te, counting only what lies within spheres about the atoms, which would miss much of it if it is s-like.", "No self-trapped electron was found. From the likeliest starting structure it spread too far to count as localised in both functionals, even when the forces that it exerts on the atoms were artificially increased. So the trapping energy is given as 0. A large polaron, wider than the cell, isn't ruled out."]}, "run_times": {"this_property": ["Our DFT code, r²SCAN single point, 2 runs (8 atoms): 8 s (72 k-points) and 10 s (243 k-points) on 4 vCPUs (AMD EPYC).", "Our DFT code, r²SCAN single point with band energies, 3 runs (8 atoms, 128 k-points): from 9 s (bands at 10 k-points) to 18 s (bands at 79 k-points) on 4 vCPUs (AMD EPYC), summing to 37 s.", "Our DFT code, r²SCAN DFPT Γ-point phonons, permittivity and Born charges with their ground state (8 atoms, 128 k-points, 432-point k-mesh for the density and further k-points of its own for the field's response): 47 s on 16 vCPUs (AMD EPYC).", "pydefect, finite-size charge corrections, 2 runs: 2 to 3 s each on 4 vCPUs (Intel Xeon)."]}}